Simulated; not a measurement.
{"formula": "CaZrO3", "space_group": "Pnma", "property": "band gap", "method": {"name": "HSE06, without phonons or spin–orbit coupling, but for the values that name the coupling", "program": "dft"}, "caution": "The crystal's structure or ground state is in some doubt; see the notes after the results.", "structure": {"cell": {"a": 5.77, "b": 8.013, "c": 5.579}, "sites": [["Ca", "4c", 0.0516, 0.25, 0.4861], ["Zr", "4a", 0, 0, 0], ["O", "4c", 0.4583, 0.25, 0.6079], ["O", "8d", 0.2002, 0.5573, 0.6976]], "relaxed_in": "r²SCAN", "starting_structure": "a measured one from the Crystallography Open Database"}, "values": {"band_gap_eV": 5.64, "gap_type": "direct", "valence_top_at": "Γ", "conduction_bottom_at": "Γ", "least_direct_gap_eV": 5.64, "band_gap_with_spin_orbit_eV": 5.63}, "ground_state": {"method": "r²SCAN", "program": "dft", "energy_above_hull_meV_per_atom": 0, "band_gap_eV": 4.58, "magnetic_order": "none"}, "notes_on_the_results": {"notes": ["The gap with spin–orbit coupling is HSE06's, less the 0.01 eV that the coupling takes from the gap in r²SCAN on this structure.", "The remaining notes are on the crystal's structure and ground state.", "Learned potentials relaxed some other structures of this formula and put them higher, and DFT didn't calculate them, so one may still be lower."], "on_the_method": {"known_error": "In our tests on crystals other than halides to which it gave 4 to 6 eV, HSE06 missed 14 measured band gaps by 0.4 eV on average, nearly always too narrow, and 28 edges of absorption by as much, either way."}}, "run_times": {"this_property": ["HSE06 single point with band energies (20 atoms, 24 k-points, bands at 2 k-points): 58 s on 16 vCPUs (Intel Xeon).", "r²SCAN+SOC single point with band energies (20 atoms, 36 k-points, with a search for the band edges): 5.6 min on 16 vCPUs (Intel Xeon).", "Together these used 1.7 vCPU-hours.", "Of these, the runs added for a study of the band edges with spin–orbit coupling used 89 vCPU-minutes."]}}